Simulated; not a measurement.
{"formula": "Hf2Cr4Si5", "space_group": "Ibam", "property": "orbital make-up of the electronic states", "method": {"name": "r²SCAN, with Löwdin's projections of the states", "program": "our DFT code", "known_error": "In our tests on 61 crystals, our DFT code and VASP agreed within 0.05 eV on a centre and 1 point on a share nine times in ten, but another choice of orbitals often changes a share by 10 to 60% of itself, and typically moves a centre by 0.1 eV, or by 0.3 for an early metal's d and 0.7 for a metal's p."}, "notes": ["Our DFT code projects the states on free atoms' orbitals, made orthogonal by Löwdin's method, and our own script averages over energy, so counts and shares are approximate.", "A shell's centre is the mean energy of the middle 80% of its filled states, over all its element's atoms, and its marks are the means around their 10% and 90% points. Its count includes its share of the bonds, so a formally empty shell has one too.", "Energies are from the Fermi level, and states are counted down to −17 eV. A shell may have gaps between its marks, so its centre is a mean and needn't be a level. Weight in a distant band can pull a mark far out, and the centre too.", "Densities of states are of both spins, and are converged to about 5%, except beside narrow peaks and in dips. Those at the Fermi level are averaged over about 0.1 eV, so beside a steep edge they take in its tail.", "The rest of the states lies in shells that aren't named, such as most elements' outer s, or in no orbital, as between the atoms. Most metals' empty p shells aren't projected on, so their neighbours' counts and shares take in part of that weight.", "These states are calculated without spin–orbit coupling, which would split Hf 5d.", "The remaining notes are on the crystal's structure and ground state.", "r²SCAN can give a metal moments that are too large, or that the real one lacks, and can choose the wrong order."], "caution": "The crystal's structure or ground state is in some doubt; see the notes after the results.", "structure": {"cell": {"a": 7.608, "b": 16.054, "c": 4.935}, "sites": [["Hf", "8j", 0.1217, 0.1418, 0], ["Cr", "8g", 0, 0.3089, 0.25], ["Cr", "8j", 0.2467, 0.4388, 0], ["Si", "4a", 0, 0, 0.25], ["Si", "8j", 0.0748, 0.5636, 0], ["Si", "8j", 0.2064, 0.7883, 0]], "relaxed_in": "r²SCAN", "starting_structure": "a calculated one from the Materials Project"}, "values": {"filled_shells": {"Hf 5d": {"electrons_per_atom": 3.3, "centre_eV": -3.2, "lower_mark_eV": -7.7, "upper_mark_eV": -0.8}, "Cr 3d": {"electrons_per_atom": 5.3, "centre_eV": -2.28, "lower_mark_eV": -5.1, "upper_mark_eV": -0.6}, "Si 3p": {"electrons_per_atom": 2.9, "centre_eV": -4.24, "lower_mark_eV": -8.2, "upper_mark_eV": -2.0}}, "states_at_the_fermi_level_per_eV_per_atom": 0.46, "mean_states_per_eV_per_atom_in_ranges_from_the_fermi_level": {"−1.5 to 0 eV": 0.57, "−0.3 to 0 eV": 0.4, "0 to 0.3 eV": 0.64, "0 to 1.5 eV": 0.72}, "shares_at_the_fermi_level_percent": {"Cr 3d": 65, "Hf 5d": 20, "Si 3p": 9, "the rest": 6}, "states_at_the_fermi_level_per_eV_per_atom_of_its_element": {"Hf 5d": 0.51, "Cr 3d": 0.81, "Si 3p": 0.092}}, "ground_state": {"method": "r²SCAN", "program": "our DFT code", "energy_above_hull_meV_per_atom": 0, "magnetic_order": "antiferromagnetic"}, "notes_on_the_results": {"notes": ["Within 1.5 eV of the Fermi level the density of states, per eV and atom and averaged over about 0.1 eV, is highest (0.87) at +1.05 eV. Within 1.5 eV of the Fermi level it is lowest (0.39) at −0.15 eV.", "The remaining notes are on the crystal's structure and ground state.", "In its magnetic order, a distortion shifts atoms by up to 0.03 Å, which is averaged out in the structure that is given."]}, "run_times": {"this_property": ["Our DFT code, r²SCAN single point with density of states (22 atoms, 200 k-points, 1,400-point k-mesh for the density of states, spin-polarised): 12 min on 16 vCPUs (AMD EPYC)."]}}